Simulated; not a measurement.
{"formula": "RbSrSbS4", "space_group": "P2_1/m", "property": "electric field gradients and quadrupole couplings", "method": {"name": "r²SCAN+rVV10", "program": "dft", "known_error": "In our tests on 74 crystals, 83 quadrupole couplings of various elements lay typically 10% from the measured ones, and within 25% four times in five, though small ones can be far off."}, "notes": ["The gradients are for atoms at rest. Vzz is the tensor's principal value of largest size. A coupling is the size of eQVzz/h, for the isotope's tabulated quadrupole moment Q (Stone, IAEA, INDC(NDS)-0833, 2021). A site's number counts its element's sites in the structure's order.", "Spin–orbit coupling is left out, which can move the gradients at and beside Sb. In our tests it moved some heavy elements' by next to nothing, and Bi's in Bi₂Se₃ by over half.", "The remaining notes are on the crystal's structure and ground state.", "The gap in r²SCAN+rVV10 is typically 20 to 30% too narrow, by our tests."], "caution": "Some of these results are doubtful; see the notes after them.", "structure": {"cell": {"a": 7.032, "b": 6.941, "c": 8.934, "beta": 107.42}, "sites": [["Rb", "2e", 0.2338, 0.25, 0.4369], ["Sr", "2e", 0.266, 0.25, 0.9433], ["Sb", "2e", 0.7171, 0.25, 0.8154], ["S", "2e", 0.9155, 0.25, 0.0769], ["S", "2e", 0.9131, 0.25, 0.6474], ["S", "4f", 0.5021, 0.0111, 0.2263]], "relaxed_in": "r²SCAN+rVV10", "starting_structure": "a calculated one from the Alexandria database"}, "values": {"sites": {"Rb": {"Vzz_1e21_V_per_m2": 1.91, "asymmetry": 0.25, "isotope": "87Rb", "quadrupole_coupling_size_MHz": 6.17, "highest_NQR_line_MHz": 3.12}, "Sr": {"Vzz_1e21_V_per_m2": 3.59, "asymmetry": 0.89, "isotope": "87Sr", "quadrupole_coupling_size_MHz": 26.5, "highest_NQR_line_MHz": 4.12}, "Sb": {"Vzz_1e21_V_per_m2": -2.41, "asymmetry": 0.38, "Vzz_axis": "at 31° to its shortest bond (to S)", "isotope": "121Sb", "quadrupole_coupling_size_MHz": 31.7, "highest_NQR_line_MHz": 9.26}, "S1": {"Vzz_1e21_V_per_m2": 18.1, "asymmetry": 0.03, "isotope": "33S", "quadrupole_coupling_size_MHz": 30.4, "highest_NQR_line_MHz": 15.2}, "S2": {"Vzz_1e21_V_per_m2": 19.5, "asymmetry": 0.02, "isotope": "33S", "quadrupole_coupling_size_MHz": 32.6, "highest_NQR_line_MHz": 16.3}, "S3": {"Vzz_1e21_V_per_m2": 18.5, "asymmetry": 0.04, "isotope": "33S", "quadrupole_coupling_size_MHz": 31.0, "highest_NQR_line_MHz": 15.5}}}, "ground_state": {"method": "r²SCAN+rVV10", "program": "dft", "energy_above_hull_meV_per_atom": 14, "magnetic_order": "none"}, "notes_on_the_results": {"notes": ["By Löwdin's projections, Sb's p orbital along the axis of Vzz holds 0.84 electrons, and the two across it 0.84 each on average. These counts move charge from anions to cations, so they compare only between sites with like neighbours, and to about 0.03 electron. In our tests an imbalance of under 0.2 electron followed the gradient poorly.", "Where the asymmetry is near 1, Vzz's sign and axis say little."]}, "run_times": {"this_property": ["r²SCAN+rVV10 single point with electric field gradients (14 atoms, 96 k-points): 12 s on 16 vCPUs (Intel Xeon).", "r²SCAN+rVV10 single point (14 atoms, 96 k-points): 18 s on 16 vCPUs (Intel Xeon).", "Together these used 8.0 vCPU-minutes."]}}